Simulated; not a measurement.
{"material": "amorphous Zr₀.₉Al₀.₁O₁.₁₉N₀.₅₁ on GaN", "family": "amorphous insulators on GaN and silicon carbide", "design": {"channel": "GaN", "host": "Zr", "guest": "Al", "share": 0.1, "nitrogen": 0.3}, "what": "one periodic stack of amorphous Zr₀.₉Al₀.₁O₁.₁₉N₀.₅₁ and GaN(0001), with two interfaces", "formula": "Al4Ga120Zr36H18N142O54", "method": "Quenched from the melt with the learned potential PET-MAD, and partly relaxed in r²SCAN with the channel's inner planes held. The barriers use this stack's line-up, HSE06 edges for the channel, and dielectric-dependent PBE0 edges for the vibrating glass. The channel is two mirrored halves, whose backs are capped with hydrogen and face each other across a gap.", "check_against_measurements": {"summary": "Barriers for holes were compared with 18 photoemission values from three groups, mostly of simple oxides on GaN. A change of insulator within one group's values was 0.63 eV off, against 1.03 eV for predicting no change, but among the metal oxides alone it was hardly better than predicting no change. Barriers for electrons failed the same check (1.6 eV off, no better than no change), and oxynitrides, the interface's own dipole and the other properties are unchecked.", "properties": {"barrier for holes": {"bar": "missed, with an error in a change of 0.63 eV, where 0.5 was allowed and predicting no change gives 1.03", "least_change_taken_as_resolved": "0.65 eV"}}, "failed": {"barrier for electrons": "an error in a change of 1.63 eV, against a bar of 0.50 and 1.60 for predicting no change"}}, "known_limit": "Against 12 measured cases on GaN and SiC, ten of this method's conduction edges were within about 0.8 eV, as often high as low. MgO's was about 3 eV too low, and that of an oxide of Al and Ti 1.5 eV too high. So a change in the barrier for electrons between insulators was no better than predicting none.", "caveats": ["By our own rule, a cell is partly crystallised if its cations' strongest Bragg peak is over half a perfect crystal's. Glassy ones have 0.15 to 0.4 of it, and some lie between.", "The hybrid's gaps of these glasses can miss those of real films by about 2 eV either way. Silica's is 9.9 eV against a measured 8.9 (Afanas'ev and Stesmans, 2000), and MgO's barriers on GaN are 2.3 eV for holes and 0.1 for electrons, against a measured 1.2 and 2.8 (Supardan and colleagues, 2019)."], "against_photoemission": "This very pair wasn't compared. In the check's ZrO₂ on GaN, the insulator's conduction edge over the channel's valence edge is 0.32 eV below one group's measured value, and the barrier for holes is 0.75 eV above one group's measured value. Nitrogen moves the valence edge, and this design may miss by another amount.", "quench_ps": 13.8, "partly_crystallised": false, "strongest_bragg_peak_of_the_cations": 0.249, "barriers_ev": {"electrons": 0.517, "holes": 0.149}, "r2scan_gap_at_one_k_point_ev": 2.319, "largest_force_left_ev_angstrom": 0.12, "structure_from_learned_potential": {"lattice_angstrom": [[9.567, 5.524, 0.0], [-9.567, 5.524, 0.0], [0.0, 0.0, 44.853]], "sites_fractional": [["Ga", 0.9887, 0.4937, 0.625], ["Ga", 0.1569, 0.8267, 0.6244], ["Ga", 0.9985, 0.0003, 0.626], ["Ga", 0.1658, 0.3343, 0.6271], ["Ga", 0.3236, 0.6644, 0.6262], ["Ga", 0.3309, 0.1709, 0.6243], ["Ga", 0.4966, 0.5023, 0.6238], ["Ga", 0.6618, 0.8381, 0.6248], ["Ga", 0.4927, 0.9982, 0.6239], ["Ga", 0.6634, 0.3333, 0.6236], ["Ga", 0.8287, 0.6677, 0.6272], ["Ga", 0.8298, 0.1648, 0.628], ["N", 0.1579, 0.6607, 0.6104], ["N", 0.3264, 0.0003, 0.6114], ["N", 0.1634, 0.1677, 0.6115], ["N", 0.3278, 0.4993, 0.6112], ["N", 0.4915, 0.8314, 0.6107], ["N", 0.4967, 0.3352, 0.6106], ["N", 0.6635, 0.6701, 0.6118], ["N", 0.8316, 0.0013, 0.612], ["N", 0.6646, 0.1642, 0.6117], ["N", 0.8278, 0.5025, 0.6107], ["N", 0.9936, 0.8331, 0.6111], ["N", 0.996, 0.3288, 0.6126], ["Ga", 0.1659, 0.6657, 0.5674], ["Ga", 0.3322, 0.9999, 0.5675], ["Ga", 0.1659, 0.1669, 0.5678], ["Ga", 0.332, 0.4998, 0.5677], ["Ga", 0.4986, 0.8325, 0.5674], ["Ga", 0.4996, 0.3336, 0.5671], ["Ga", 0.6671, 0.6674, 0.5679], ["Ga", 0.8335, 0.0006, 0.568], ["Ga", 0.6673, 0.1661, 0.5678], ["Ga", 0.8334, 0.5014, 0.5675], ["Ga", 0.9988, 0.8332, 0.5678], ["Ga", 0.9996, 0.3324, 0.5683], ["N", 0.0, 0.5, 0.5534], ["N", 0.1667, 0.8333, 0.5534], ["N", 0.0, 0.0, 0.5534], ["N", 0.1667, 0.3333, 0.5534], ["N", 0.3333, 0.6667, 0.5534], ["N", 0.3333, 0.1667, 0.5534], ["N", 0.5, 0.5, 0.5534], ["N", 0.6667, 0.8333, 0.5534], ["N", 0.5, 0.0, 0.5534], ["N", 0.6667, 0.3333, 0.5534], ["N", 0.8333, 0.6667, 0.5534], ["N", 0.8333, 0.1667, 0.5534], ["Ga", 0.0, 0.5, 0.5097], ["Ga", 0.1667, 0.8333, 0.5097], ["Ga", 0.0, 0.0, 0.5097], ["Ga", 0.1667, 0.3333, 0.5097], ["Ga", 0.3333, 0.6667, 0.5097], ["Ga", 0.3333, 0.1667, 0.5097], ["Ga", 0.5, 0.5, 0.5097], ["Ga", 0.6667, 0.8333, 0.5097], ["Ga", 0.5, 0.0, 0.5097], ["Ga", 0.6667, 0.3333, 0.5097], ["Ga", 0.8333, 0.6667, 0.5097], ["Ga", 0.8333, 0.1667, 0.5097], ["N", 0.1667, 0.6667, 0.4955], ["N", 0.3333, 1.0, 0.4955], ["N", 0.1667, 0.1667, 0.4955], ["N", 0.3333, 0.5, 0.4955], ["N", 0.5, 0.8333, 0.4955], ["N", 0.5, 0.3333, 0.4955], ["N", 0.6667, 0.6667, 0.4955], ["N", 0.8333, 1.0, 0.4955], ["N", 0.6667, 0.1667, 0.4955], ["N", 0.8333, 0.5, 0.4955], ["N", 0.0, 0.8333, 0.4955], ["N", 1.0, 0.3333, 0.4955], ["Ga", 0.1667, 0.6667, 0.4518], ["Ga", 0.3333, 1.0, 0.4518], ["Ga", 0.1667, 0.1667, 0.4518], ["Ga", 0.3333, 0.5, 0.4518], ["Ga", 0.5, 0.8333, 0.4518], ["Ga", 0.5, 0.3333, 0.4518], ["Ga", 0.6667, 0.6667, 0.4518], ["Ga", 0.8333, 1.0, 0.4518], ["Ga", 0.6667, 0.1667, 0.4518], ["Ga", 0.8333, 0.5, 0.4518], ["Ga", 0.0, 0.8333, 0.4518], ["Ga", 1.0, 0.3333, 0.4518], ["N", 0.0, 0.5, 0.4376], ["N", 0.1667, 0.8333, 0.4376], ["N", 0.0, 0.0, 0.4376], ["N", 0.1667, 0.3333, 0.4376], ["N", 0.3333, 0.6667, 0.4376], ["N", 0.3333, 0.1667, 0.4376], ["N", 0.5, 0.5, 0.4376], ["N", 0.6667, 0.8333, 0.4376], ["N", 0.5, 0.0, 0.4376], ["N", 0.6667, 0.3333, 0.4376], ["N", 0.8333, 0.6667, 0.4376], ["N", 0.8333, 0.1667, 0.4376], ["Ga", 0.0, 0.5, 0.3939], ["Ga", 0.1667, 0.8333, 0.3939], ["Ga", 0.0, 0.0, 0.3939], ["Ga", 0.1667, 0.3333, 0.3939], ["Ga", 0.3333, 0.6667, 0.3939], ["Ga", 0.3333, 0.1667, 0.3939], ["Ga", 0.5, 0.5, 0.3939], ["Ga", 0.6667, 0.8333, 0.3939], ["Ga", 0.5, 0.0, 0.3939], ["Ga", 0.6667, 0.3333, 0.3939], ["Ga", 0.8333, 0.6667, 0.3939], ["Ga", 0.8333, 0.1667, 0.3939], ["N", 0.1667, 0.6667, 0.3797], ["N", 0.3333, 1.0, 0.3797], ["N", 0.1667, 0.1667, 0.3797], ["N", 0.3333, 0.5, 0.3797], ["N", 0.5, 0.8333, 0.3797], ["N", 0.5, 0.3333, 0.3797], ["N", 0.6667, 0.6667, 0.3797], ["N", 0.8333, 1.0, 0.3797], ["N", 0.6667, 0.1667, 0.3797], ["N", 0.8333, 0.5, 0.3797], ["N", 0.0, 0.8333, 0.3797], ["N", 1.0, 0.3333, 0.3797], ["H", 0.3333, 1.0, 0.3569], ["H", 0.1667, 0.1667, 0.3569], ["H", 0.3333, 0.5, 0.3569], ["H", 0.5, 0.8333, 0.3569], ["H", 0.6667, 0.6667, 0.3569], ["H", 0.6667, 0.1667, 0.3569], ["H", 0.8333, 0.5, 0.3569], ["H", 0.0, 0.8333, 0.3569], ["H", 1.0, 0.3333, 0.3569], ["Ga", 0.0015, 0.5112, 0.0012], ["Ga", 0.1671, 0.8375, 0.0004], ["Ga", 0.0029, 0.0052, 0.9997], ["Ga", 0.1622, 0.3377, 0.9995], ["Ga", 0.339, 0.6696, 0.997], ["Ga", 0.3354, 0.1728, 0.9997], ["Ga", 0.4981, 0.5041, 0.0019], ["Ga", 0.6691, 0.8454, 0.0008], ["Ga", 0.4983, 0.0023, 0.9996], ["Ga", 0.6704, 0.3379, 0.9988], ["Ga", 0.8284, 0.669, 0.0008], ["Ga", 0.8344, 0.1746, 0.0015], ["N", 0.1742, 0.6744, 0.0133], ["N", 0.3321, 0.0045, 0.0143], ["N", 0.1674, 0.1717, 0.0134], ["N", 0.3311, 0.5015, 0.0145], ["N", 0.4996, 0.8371, 0.014], ["N", 0.5026, 0.3384, 0.014], ["N", 0.6645, 0.6736, 0.0142], ["N", 0.8385, 0.0087, 0.0142], ["N", 0.6657, 0.1691, 0.0144], ["N", 0.8319, 0.5059, 0.0147], ["N", 0.9984, 0.8357, 0.0138], ["N", 0.9979, 0.3408, 0.015], ["Ga", 0.1688, 0.6679, 0.0574], ["Ga", 0.3335, 0.0007, 0.0578], ["Ga", 0.1672, 0.1676, 0.0574], ["Ga", 0.3327, 0.5005, 0.0578], ["Ga", 0.4992, 0.8333, 0.0575], ["Ga", 0.5006, 0.3336, 0.0577], ["Ga", 0.6664, 0.6675, 0.0581], ["Ga", 0.8343, 0.0012, 0.0581], ["Ga", 0.6663, 0.1669, 0.0579], ["Ga", 0.8328, 0.5002, 0.058], ["Ga", 1.0, 0.8337, 0.0578], ["Ga", 1.0, 0.3342, 0.0582], ["N", 0.0, 0.5, 0.0722], ["N", 0.1667, 0.8333, 0.0722], ["N", 0.0, 0.0, 0.0722], ["N", 0.1667, 0.3333, 0.0722], ["N", 0.3333, 0.6667, 0.0722], ["N", 0.3333, 0.1667, 0.0722], ["N", 0.5, 0.5, 0.0722], ["N", 0.6667, 0.8333, 0.0722], ["N", 0.5, 0.0, 0.0722], ["N", 0.6667, 0.3333, 0.0722], ["N", 0.8333, 0.6667, 0.0722], ["N", 0.8333, 0.1667, 0.0722], ["Ga", 0.0, 0.5, 0.1158], ["Ga", 0.1667, 0.8333, 0.1158], ["Ga", 0.0, 0.0, 0.1158], ["Ga", 0.1667, 0.3333, 0.1158], ["Ga", 0.3333, 0.6667, 0.1158], ["Ga", 0.3333, 0.1667, 0.1158], ["Ga", 0.5, 0.5, 0.1158], ["Ga", 0.6667, 0.8333, 0.1158], ["Ga", 0.5, 0.0, 0.1158], ["Ga", 0.6667, 0.3333, 0.1158], ["Ga", 0.8333, 0.6667, 0.1158], ["Ga", 0.8333, 0.1667, 0.1158], ["N", 0.1667, 0.6667, 0.1301], ["N", 0.3333, 1.0, 0.1301], ["N", 0.1667, 0.1667, 0.1301], ["N", 0.3333, 0.5, 0.1301], ["N", 0.5, 0.8333, 0.1301], ["N", 0.5, 0.3333, 0.1301], ["N", 0.6667, 0.6667, 0.1301], ["N", 0.8333, 1.0, 0.1301], ["N", 0.6667, 0.1667, 0.1301], ["N", 0.8333, 0.5, 0.1301], ["N", 0.0, 0.8333, 0.1301], ["N", 1.0, 0.3333, 0.1301], ["Ga", 0.1667, 0.6667, 0.1737], ["Ga", 0.3333, 1.0, 0.1737], ["Ga", 0.1667, 0.1667, 0.1737], ["Ga", 0.3333, 0.5, 0.1737], ["Ga", 0.5, 0.8333, 0.1737], ["Ga", 0.5, 0.3333, 0.1737], ["Ga", 0.6667, 0.6667, 0.1737], ["Ga", 0.8333, 1.0, 0.1737], ["Ga", 0.6667, 0.1667, 0.1737], ["Ga", 0.8333, 0.5, 0.1737], ["Ga", 0.0, 0.8333, 0.1737], ["Ga", 1.0, 0.3333, 0.1737], ["N", 0.0, 0.5, 0.188], ["N", 0.1667, 0.8333, 0.188], ["N", 0.0, 0.0, 0.188], ["N", 0.1667, 0.3333, 0.188], ["N", 0.3333, 0.6667, 0.188], ["N", 0.3333, 0.1667, 0.188], ["N", 0.5, 0.5, 0.188], ["N", 0.6667, 0.8333, 0.188], ["N", 0.5, 0.0, 0.188], ["N", 0.6667, 0.3333, 0.188], ["N", 0.8333, 0.6667, 0.188], ["N", 0.8333, 0.1667, 0.188], ["Ga", 0.0, 0.5, 0.2316], ["Ga", 0.1667, 0.8333, 0.2316], ["Ga", 0.0, 0.0, 0.2316], ["Ga", 0.1667, 0.3333, 0.2316], ["Ga", 0.3333, 0.6667, 0.2316], ["Ga", 0.3333, 0.1667, 0.2316], ["Ga", 0.5, 0.5, 0.2316], ["Ga", 0.6667, 0.8333, 0.2316], ["Ga", 0.5, 0.0, 0.2316], ["Ga", 0.6667, 0.3333, 0.2316], ["Ga", 0.8333, 0.6667, 0.2316], ["Ga", 0.8333, 0.1667, 0.2316], ["N", 0.1667, 0.6667, 0.2459], ["N", 0.3333, 1.0, 0.2459], ["N", 0.1667, 0.1667, 0.2459], ["N", 0.3333, 0.5, 0.2459], ["N", 0.5, 0.8333, 0.2459], ["N", 0.5, 0.3333, 0.2459], ["N", 0.6667, 0.6667, 0.2459], ["N", 0.8333, 1.0, 0.2459], ["N", 0.6667, 0.1667, 0.2459], ["N", 0.8333, 0.5, 0.2459], ["N", 0.0, 0.8333, 0.2459], ["N", 1.0, 0.3333, 0.2459], ["H", 0.3333, 1.0, 0.2686], ["H", 0.1667, 0.1667, 0.2686], ["H", 0.3333, 0.5, 0.2686], ["H", 0.5, 0.8333, 0.2686], ["H", 0.6667, 0.6667, 0.2686], ["H", 0.6667, 0.1667, 0.2686], ["H", 0.8333, 0.5, 0.2686], ["H", 0.0, 0.8333, 0.2686], ["H", 1.0, 0.3333, 0.2686], ["Zr", 0.6491, 0.1552, 0.9354], ["Zr", 0.0517, 0.5105, 0.7544], ["O", 0.6936, 0.8732, 0.9594], ["Zr", 0.0075, 0.1797, 0.6953], ["N", 0.5457, 0.3632, 0.7218], ["Zr", 0.9995, 0.3914, 0.9369], ["O", 0.3376, 0.1821, 0.6673], ["N", 0.4078, 0.7971, 0.8409], ["Zr", 0.1451, 0.025, 0.8153], ["Zr", 0.5822, 0.7541, 0.8213], ["O", 0.0562, 0.8743, 0.7797], ["N", 0.6887, 0.2029, 0.7232], ["O", 0.9902, 0.0157, 0.8428], ["O", 0.9767, 0.7531, 0.8923], ["O", 0.488, 0.6579, 0.902], ["O", 0.4849, 0.5099, 0.6657], ["Zr", 0.3068, 0.4749, 0.9335], ["O", 0.1727, 0.315, 0.6692], ["O", 0.2884, 0.0892, 0.7703], ["O", 0.1171, 0.4228, 0.8319], ["Al", 0.7144, 0.0472, 0.8667], ["O", 0.2503, 0.2306, 0.8385], ["O", 0.6413, 0.9666, 0.8087], ["N", 0.3434, 0.8385, 0.7838], ["Zr", 0.5279, 0.355, 0.9348], ["O", 0.3069, 0.8389, 0.9009], ["O", 0.8613, 0.3534, 0.7746], ["O", 0.8394, 0.1852, 0.9576], ["O", 0.8511, 0.3511, 0.8957], ["N", 0.5046, 0.184, 0.9065], ["Zr", 0.6811, 0.3084, 0.868], ["O", 0.1981, 0.2185, 0.7223], ["Zr", 0.3352, 0.1891, 0.8758], ["Zr", 0.8609, 0.829, 0.8651], ["Zr", 0.2761, 0.3975, 0.8119], ["N", 0.1397, 0.3523, 0.9583], ["N", 0.1685, 0.4938, 0.903], ["O", 0.6025, 0.1105, 0.8545], ["O", 0.0926, 0.1634, 0.7893], ["N", 0.5582, 0.8477, 0.7231], ["Zr", 0.624, 0.0206, 0.6947], ["O", 0.3713, 0.6541, 0.9572], ["O", 0.8253, 0.6831, 0.6684], ["O", 0.1092, 0.9054, 0.7171], ["O", 0.8768, 0.9893, 0.7168], ["Zr", 0.4649, 0.9815, 0.8183], ["N", 0.3655, 0.3553, 0.9013], ["Al", 0.8289, 0.2215, 0.7484], ["O", 0.1421, 0.65, 0.8581], ["Zr", 0.5507, 0.5167, 0.7566], ["O", 0.0411, 0.634, 0.7885], ["N", 0.3089, 0.6537, 0.6687], ["O", 0.8204, 0.0788, 0.7665], ["O", 0.9647, 0.4752, 0.6658], ["Zr", 0.5177, 0.5133, 0.8722], ["O", 0.7012, 0.6601, 0.8448], ["O", 0.9908, 0.3094, 0.7282], ["Zr", 0.0152, 0.3523, 0.8704], ["Zr", 0.1238, 0.6372, 0.6868], ["Zr", 0.3296, 0.6868, 0.8819], ["O", 0.3511, 0.1805, 0.9579], ["O", 0.813, 0.6892, 0.9588], ["Zr", 0.8657, 0.0532, 0.8102], ["O", 0.6398, 0.8566, 0.6658], ["O", 0.721, 0.5147, 0.7824], ["N", 0.5483, 0.6917, 0.7759], ["N", 0.1474, 0.8124, 0.6663], ["N", 0.3894, 0.0045, 0.7247], ["N", 0.2059, 0.6895, 0.731], ["O", 0.7665, 0.7228, 0.7319], ["O", 0.8274, 0.1474, 0.6711], ["O", 0.8645, 0.1758, 0.8469], ["Zr", 0.4852, 0.6837, 0.6869], ["O", 0.9931, 0.2063, 0.9025], ["Zr", 0.5003, 0.1838, 0.7479], ["O", 0.5265, 0.3441, 0.8555], ["O", 0.4759, 0.0029, 0.6661], ["Zr", 0.9202, 0.8377, 0.6975], ["Zr", 0.6456, 0.7056, 0.9347], ["O", 0.7063, 0.043, 0.9056], ["Zr", 0.3321, 0.0053, 0.9346], ["N", 0.412, 0.5581, 0.839], ["Al", 0.735, 0.3668, 0.7965], ["Zr", 0.977, 0.82, 0.9345], ["Zr", 0.1656, 0.8402, 0.8701], ["Zr", 0.8867, 0.7108, 0.7983], ["O", 0.5826, 0.199, 0.7897], ["N", 0.2913, 0.0026, 0.8402], ["N", 0.2278, 0.5346, 0.7792], ["Zr", 0.8761, 0.048, 0.9298], ["O", 0.4211, 0.5378, 0.7218], ["O", 0.9328, 0.5402, 0.7202], ["N", 0.6754, 0.3325, 0.9568], ["O", 0.0042, 0.798, 0.8356], ["O", 0.1563, 0.8593, 0.9582], ["Zr", 0.2118, 0.6516, 0.8143], ["Al", 0.2246, 0.2071, 0.761], ["Zr", 0.7303, 0.8662, 0.7517], ["O", 0.9975, 0.9977, 0.9571], ["O", 0.194, 0.0086, 0.9002], ["Zr", 0.746, 0.3979, 0.7013], ["O", 0.7922, 0.4085, 0.8332], ["N", 0.4892, 0.0052, 0.9576], ["Zr", 0.289, 0.9931, 0.686], ["N", 0.3796, 0.3664, 0.7756], ["O", 0.6607, 0.3306, 0.6638], ["N", 0.8252, 0.8564, 0.9101], ["O", 0.5037, 0.5088, 0.9587], ["O", 0.0009, 0.5357, 0.9606], ["Zr", 0.2114, 0.8724, 0.753], ["O", 0.6525, 0.5371, 0.9078], ["Zr", 0.3861, 0.7131, 0.7543], ["O", 0.7174, 0.8969, 0.8556], ["O", 0.0028, 0.0085, 0.6679], ["N", 0.8101, 0.8511, 0.7969], ["Zr", 0.3728, 0.3513, 0.6954]]}, "structure_after_r2scan": {"lattice_angstrom": [[9.567, 5.524, 0.0], [-9.567, 5.524, 0.0], [0.0, 0.0, 44.853]], "sites_fractional": [["Ga", 0.9912, 0.4916, 0.6249], ["Ga", 0.1594, 0.8239, 0.6247], ["Ga", 0.0005, 0.9975, 0.6262], ["Ga", 0.1676, 0.3316, 0.6272], ["Ga", 0.3259, 0.6616, 0.6267], ["Ga", 0.3325, 0.1677, 0.6244], ["Ga", 0.4981, 0.4987, 0.624], ["Ga", 0.6636, 0.834, 0.6246], ["Ga", 0.4956, 0.9965, 0.6248], ["Ga", 0.6653, 0.3313, 0.6239], ["Ga", 0.8305, 0.6652, 0.6267], ["Ga", 0.8326, 0.163, 0.6276], ["N", 0.1604, 0.6584, 0.6104], ["N", 0.3293, 0.998, 0.6116], ["N", 0.1652, 0.1652, 0.6115], ["N", 0.3299, 0.4968, 0.6112], ["N", 0.4938, 0.8297, 0.611], ["N", 0.4983, 0.3323, 0.6106], ["N", 0.6646, 0.6666, 0.6115], ["N", 0.8334, 0.9986, 0.6119], ["N", 0.6666, 0.1623, 0.6118], ["N", 0.8297, 0.5, 0.6107], ["N", 0.9962, 0.831, 0.6111], ["N", 0.9984, 0.3269, 0.6123], ["Ga", 0.1662, 0.6654, 0.5675], ["Ga", 0.3327, 0.9997, 0.5677], ["Ga", 0.1661, 0.1667, 0.5679], ["Ga", 0.3321, 0.4996, 0.5679], ["Ga", 0.4986, 0.8324, 0.5677], ["Ga", 0.4998, 0.3334, 0.5673], ["Ga", 0.667, 0.6669, 0.5678], ["Ga", 0.8338, 0.0004, 0.5681], ["Ga", 0.6673, 0.1658, 0.568], ["Ga", 0.8335, 0.5011, 0.5676], ["Ga", 0.9992, 0.8331, 0.5679], ["Ga", 0.0001, 0.3322, 0.5684], ["N", 0.0, 0.5, 0.5534], ["N", 0.1667, 0.8333, 0.5534], ["N", 0.0, 0.0, 0.5534], ["N", 0.1667, 0.3333, 0.5534], ["N", 0.3333, 0.6667, 0.5534], ["N", 0.3333, 0.1667, 0.5534], ["N", 0.5, 0.5, 0.5534], ["N", 0.6667, 0.8333, 0.5534], ["N", 0.5, 0.0, 0.5534], ["N", 0.6667, 0.3333, 0.5534], ["N", 0.8333, 0.6667, 0.5534], ["N", 0.8333, 0.1667, 0.5534], ["Ga", 0.0, 0.5, 0.5097], ["Ga", 0.1667, 0.8333, 0.5097], ["Ga", 0.0, 0.0, 0.5097], ["Ga", 0.1667, 0.3333, 0.5097], ["Ga", 0.3333, 0.6667, 0.5097], ["Ga", 0.3333, 0.1667, 0.5097], ["Ga", 0.5, 0.5, 0.5097], ["Ga", 0.6667, 0.8333, 0.5097], ["Ga", 0.5, 0.0, 0.5097], ["Ga", 0.6667, 0.3333, 0.5097], ["Ga", 0.8333, 0.6667, 0.5097], ["Ga", 0.8333, 0.1667, 0.5097], ["N", 0.1667, 0.6667, 0.4955], ["N", 0.3333, 1.0, 0.4955], ["N", 0.1667, 0.1667, 0.4955], ["N", 0.3333, 0.5, 0.4955], ["N", 0.5, 0.8333, 0.4955], ["N", 0.5, 0.3333, 0.4955], ["N", 0.6667, 0.6667, 0.4955], ["N", 0.8333, 1.0, 0.4955], ["N", 0.6667, 0.1667, 0.4955], ["N", 0.8333, 0.5, 0.4955], ["N", 0.0, 0.8333, 0.4955], ["N", 1.0, 0.3333, 0.4955], ["Ga", 0.1667, 0.6667, 0.4518], ["Ga", 0.3333, 1.0, 0.4518], ["Ga", 0.1667, 0.1667, 0.4518], ["Ga", 0.3333, 0.5, 0.4518], ["Ga", 0.5, 0.8333, 0.4518], ["Ga", 0.5, 0.3333, 0.4518], ["Ga", 0.6667, 0.6667, 0.4518], ["Ga", 0.8333, 1.0, 0.4518], ["Ga", 0.6667, 0.1667, 0.4518], ["Ga", 0.8333, 0.5, 0.4518], ["Ga", 0.0, 0.8333, 0.4518], ["Ga", 1.0, 0.3333, 0.4518], ["N", 0.0, 0.5, 0.4376], ["N", 0.1667, 0.8333, 0.4376], ["N", 0.0, 0.0, 0.4376], ["N", 0.1667, 0.3333, 0.4376], ["N", 0.3333, 0.6667, 0.4376], ["N", 0.3333, 0.1667, 0.4376], ["N", 0.5, 0.5, 0.4376], ["N", 0.6667, 0.8333, 0.4376], ["N", 0.5, 0.0, 0.4376], ["N", 0.6667, 0.3333, 0.4376], ["N", 0.8333, 0.6667, 0.4376], ["N", 0.8333, 0.1667, 0.4376], ["Ga", 0.0, 0.5, 0.3939], ["Ga", 0.1667, 0.8333, 0.3939], ["Ga", 0.0, 0.0, 0.3939], ["Ga", 0.1667, 0.3333, 0.3939], ["Ga", 0.3333, 0.6667, 0.3939], ["Ga", 0.3333, 0.1667, 0.3939], ["Ga", 0.5, 0.5, 0.3939], ["Ga", 0.6667, 0.8333, 0.3939], ["Ga", 0.5, 0.0, 0.3939], ["Ga", 0.6667, 0.3333, 0.3939], ["Ga", 0.8333, 0.6667, 0.3939], ["Ga", 0.8333, 0.1667, 0.3939], ["N", 0.1667, 0.6667, 0.3797], ["N", 0.3333, 1.0, 0.3797], ["N", 0.1667, 0.1667, 0.3797], ["N", 0.3333, 0.5, 0.3797], ["N", 0.5, 0.8333, 0.3797], ["N", 0.5, 0.3333, 0.3797], ["N", 0.6667, 0.6667, 0.3797], ["N", 0.8333, 1.0, 0.3797], ["N", 0.6667, 0.1667, 0.3797], ["N", 0.8333, 0.5, 0.3797], ["N", 0.0, 0.8333, 0.3797], ["N", 1.0, 0.3333, 0.3797], ["H", 0.3333, 1.0, 0.3569], ["H", 0.1667, 0.1667, 0.3569], ["H", 0.3333, 0.5, 0.3569], ["H", 0.5, 0.8333, 0.3569], ["H", 0.6667, 0.6667, 0.3569], ["H", 0.6667, 0.1667, 0.3569], ["H", 0.8333, 0.5, 0.3569], ["H", 0.0, 0.8333, 0.3569], ["H", 1.0, 0.3333, 0.3569], ["Ga", 0.0046, 0.51, 0.001], ["Ga", 0.1704, 0.8359, 0.0006], ["Ga", 0.0059, 0.0026, 0.0001], ["Ga", 0.1652, 0.3367, 0.9992], ["Ga", 0.3441, 0.6671, 0.9963], ["Ga", 0.3383, 0.1711, 0.9993], ["Ga", 0.5005, 0.5011, 0.0017], ["Ga", 0.6717, 0.8434, 0.0008], ["Ga", 0.5005, 0.0002, 0.9997], ["Ga", 0.6738, 0.3353, 0.9986], ["Ga", 0.8302, 0.667, 0.0015], ["Ga", 0.8378, 0.1725, 0.0013], ["N", 0.1781, 0.6727, 0.0132], ["N", 0.3348, 0.0034, 0.0144], ["N", 0.1704, 0.1704, 0.0134], ["N", 0.3341, 0.4996, 0.0146], ["N", 0.5022, 0.8349, 0.0141], ["N", 0.5057, 0.3362, 0.014], ["N", 0.666, 0.6716, 0.0145], ["N", 0.8414, 0.007, 0.0144], ["N", 0.6689, 0.1668, 0.0145], ["N", 0.8351, 0.5041, 0.0148], ["N", 0.0011, 0.8334, 0.0142], ["N", 0.0007, 0.3397, 0.0149], ["Ga", 0.1694, 0.6677, 0.0572], ["Ga", 0.3338, 0.0008, 0.0577], ["Ga", 0.1677, 0.1677, 0.0573], ["Ga", 0.3329, 0.5003, 0.0576], ["Ga", 0.4993, 0.8329, 0.0574], ["Ga", 0.5009, 0.3333, 0.0576], ["Ga", 0.6662, 0.6673, 0.0581], ["Ga", 0.8345, 0.0012, 0.058], ["Ga", 0.6666, 0.1666, 0.0577], ["Ga", 0.8331, 0.4998, 0.058], ["Ga", 0.0003, 0.8335, 0.0579], ["Ga", 0.0002, 0.3342, 0.058], ["N", 0.0, 0.5, 0.0722], ["N", 0.1667, 0.8333, 0.0722], ["N", 0.0, 0.0, 0.0722], ["N", 0.1667, 0.3333, 0.0722], ["N", 0.3333, 0.6667, 0.0722], ["N", 0.3333, 0.1667, 0.0722], ["N", 0.5, 0.5, 0.0722], ["N", 0.6667, 0.8333, 0.0722], ["N", 0.5, 0.0, 0.0722], ["N", 0.6667, 0.3333, 0.0722], ["N", 0.8333, 0.6667, 0.0722], ["N", 0.8333, 0.1667, 0.0722], ["Ga", 0.0, 0.5, 0.1158], ["Ga", 0.1667, 0.8333, 0.1158], ["Ga", 0.0, 0.0, 0.1158], ["Ga", 0.1667, 0.3333, 0.1158], ["Ga", 0.3333, 0.6667, 0.1158], ["Ga", 0.3333, 0.1667, 0.1158], ["Ga", 0.5, 0.5, 0.1158], ["Ga", 0.6667, 0.8333, 0.1158], ["Ga", 0.5, 0.0, 0.1158], ["Ga", 0.6667, 0.3333, 0.1158], ["Ga", 0.8333, 0.6667, 0.1158], ["Ga", 0.8333, 0.1667, 0.1158], ["N", 0.1667, 0.6667, 0.1301], ["N", 0.3333, 1.0, 0.1301], ["N", 0.1667, 0.1667, 0.1301], ["N", 0.3333, 0.5, 0.1301], ["N", 0.5, 0.8333, 0.1301], ["N", 0.5, 0.3333, 0.1301], ["N", 0.6667, 0.6667, 0.1301], ["N", 0.8333, 1.0, 0.1301], ["N", 0.6667, 0.1667, 0.1301], ["N", 0.8333, 0.5, 0.1301], ["N", 0.0, 0.8333, 0.1301], ["N", 1.0, 0.3333, 0.1301], ["Ga", 0.1667, 0.6667, 0.1737], ["Ga", 0.3333, 1.0, 0.1737], ["Ga", 0.1667, 0.1667, 0.1737], ["Ga", 0.3333, 0.5, 0.1737], ["Ga", 0.5, 0.8333, 0.1737], ["Ga", 0.5, 0.3333, 0.1737], ["Ga", 0.6667, 0.6667, 0.1737], ["Ga", 0.8333, 1.0, 0.1737], ["Ga", 0.6667, 0.1667, 0.1737], ["Ga", 0.8333, 0.5, 0.1737], ["Ga", 0.0, 0.8333, 0.1737], ["Ga", 1.0, 0.3333, 0.1737], ["N", 0.0, 0.5, 0.188], ["N", 0.1667, 0.8333, 0.188], ["N", 0.0, 0.0, 0.188], ["N", 0.1667, 0.3333, 0.188], ["N", 0.3333, 0.6667, 0.188], ["N", 0.3333, 0.1667, 0.188], ["N", 0.5, 0.5, 0.188], ["N", 0.6667, 0.8333, 0.188], ["N", 0.5, 0.0, 0.188], ["N", 0.6667, 0.3333, 0.188], ["N", 0.8333, 0.6667, 0.188], ["N", 0.8333, 0.1667, 0.188], ["Ga", 0.0, 0.5, 0.2316], ["Ga", 0.1667, 0.8333, 0.2316], ["Ga", 0.0, 0.0, 0.2316], ["Ga", 0.1667, 0.3333, 0.2316], ["Ga", 0.3333, 0.6667, 0.2316], ["Ga", 0.3333, 0.1667, 0.2316], ["Ga", 0.5, 0.5, 0.2316], ["Ga", 0.6667, 0.8333, 0.2316], ["Ga", 0.5, 0.0, 0.2316], ["Ga", 0.6667, 0.3333, 0.2316], ["Ga", 0.8333, 0.6667, 0.2316], ["Ga", 0.8333, 0.1667, 0.2316], ["N", 0.1667, 0.6667, 0.2459], ["N", 0.3333, 1.0, 0.2459], ["N", 0.1667, 0.1667, 0.2459], ["N", 0.3333, 0.5, 0.2459], ["N", 0.5, 0.8333, 0.2459], ["N", 0.5, 0.3333, 0.2459], ["N", 0.6667, 0.6667, 0.2459], ["N", 0.8333, 1.0, 0.2459], ["N", 0.6667, 0.1667, 0.2459], ["N", 0.8333, 0.5, 0.2459], ["N", 0.0, 0.8333, 0.2459], ["N", 1.0, 0.3333, 0.2459], ["H", 0.3333, 1.0, 0.2686], ["H", 0.1667, 0.1667, 0.2686], ["H", 0.3333, 0.5, 0.2686], ["H", 0.5, 0.8333, 0.2686], ["H", 0.6667, 0.6667, 0.2686], ["H", 0.6667, 0.1667, 0.2686], ["H", 0.8333, 0.5, 0.2686], ["H", 0.0, 0.8333, 0.2686], ["H", 1.0, 0.3333, 0.2686], ["Zr", 0.6551, 0.1449, 0.936], ["Zr", 0.0516, 0.4951, 0.7547], ["O", 0.6998, 0.8687, 0.9598], ["Zr", 0.0118, 0.1725, 0.6951], ["N", 0.5489, 0.3498, 0.7223], ["Zr", 0.0058, 0.3899, 0.9364], ["O", 0.3406, 0.1743, 0.6671], ["N", 0.4095, 0.7758, 0.8401], ["Zr", 0.1543, 0.0147, 0.8152], ["Zr", 0.5933, 0.7428, 0.8206], ["O", 0.0527, 0.8585, 0.7811], ["N", 0.6875, 0.1859, 0.7233], ["O", 0.9971, 0.0074, 0.8428], ["O", 0.9866, 0.7494, 0.8938], ["O", 0.4929, 0.647, 0.9015], ["O", 0.486, 0.5, 0.6657], ["Zr", 0.3128, 0.463, 0.933], ["O", 0.1737, 0.3087, 0.669], ["O", 0.284, 0.075, 0.7718], ["O", 0.1376, 0.4212, 0.8344], ["Al", 0.7202, 0.0312, 0.867], ["O", 0.2616, 0.2209, 0.8377], ["O", 0.6476, 0.9559, 0.8095], ["N", 0.3405, 0.8248, 0.7843], ["Zr", 0.5401, 0.35, 0.9345], ["O", 0.316, 0.8315, 0.9016], ["O", 0.8603, 0.338, 0.7744], ["O", 0.8485, 0.181, 0.9579], ["O", 0.8654, 0.3436, 0.8955], ["N", 0.5165, 0.1759, 0.9072], ["Zr", 0.6931, 0.2915, 0.8675], ["O", 0.2004, 0.2043, 0.7218], ["Zr", 0.3479, 0.1821, 0.8751], ["Zr", 0.8723, 0.8235, 0.866], ["Zr", 0.2897, 0.3911, 0.812], ["N", 0.145, 0.3465, 0.958], ["N", 0.1748, 0.4852, 0.9036], ["O", 0.6056, 0.0916, 0.8553], ["O", 0.0929, 0.1512, 0.7894], ["N", 0.5567, 0.8349, 0.7228], ["Zr", 0.6348, 0.0076, 0.694], ["O", 0.3859, 0.6468, 0.9572], ["O", 0.8278, 0.6797, 0.6676], ["O", 0.1014, 0.8865, 0.7174], ["O", 0.8647, 0.979, 0.7146], ["Zr", 0.4696, 0.9648, 0.8188], ["N", 0.379, 0.3493, 0.9008], ["Al", 0.8295, 0.207, 0.7484], ["O", 0.1486, 0.6447, 0.8591], ["Zr", 0.5535, 0.5051, 0.7567], ["O", 0.0376, 0.6174, 0.789], ["N", 0.3117, 0.646, 0.669], ["O", 0.8224, 0.0652, 0.7664], ["O", 0.9703, 0.4712, 0.6655], ["Zr", 0.5357, 0.5064, 0.8722], ["O", 0.7255, 0.6518, 0.844], ["O", 0.992, 0.2958, 0.7285], ["Zr", 0.0255, 0.3345, 0.8708], ["Zr", 0.1266, 0.6302, 0.6872], ["Zr", 0.3359, 0.6801, 0.8821], ["O", 0.3598, 0.1762, 0.9579], ["O", 0.8131, 0.6796, 0.9599], ["Zr", 0.8751, 0.0442, 0.8096], ["O", 0.643, 0.8433, 0.6657], ["O", 0.7206, 0.5011, 0.7833], ["N", 0.5507, 0.6821, 0.7751], ["N", 0.1543, 0.8063, 0.6663], ["N", 0.3799, 0.9935, 0.7261], ["N", 0.2048, 0.6768, 0.7315], ["O", 0.7671, 0.7136, 0.7311], ["O", 0.8336, 0.143, 0.6702], ["O", 0.8686, 0.1628, 0.8472], ["Zr", 0.4862, 0.6729, 0.6876], ["O", 0.0073, 0.1927, 0.9024], ["Zr", 0.4997, 0.17, 0.7488], ["O", 0.5426, 0.3354, 0.8563], ["O", 0.4829, 0.9969, 0.667], ["Zr", 0.9167, 0.8291, 0.6972], ["Zr", 0.6457, 0.6992, 0.9352], ["O", 0.7188, 0.039, 0.9058], ["Zr", 0.3376, 0.9988, 0.9347], ["N", 0.4363, 0.5444, 0.8376], ["Al", 0.7356, 0.353, 0.7964], ["Zr", 0.9776, 0.807, 0.936], ["Zr", 0.1728, 0.8336, 0.871], ["Zr", 0.8846, 0.6948, 0.8012], ["O", 0.5824, 0.185, 0.7904], ["N", 0.3002, 0.9928, 0.8407], ["N", 0.2283, 0.5233, 0.7799], ["Zr", 0.8863, 0.0415, 0.9305], ["O", 0.4242, 0.5234, 0.7215], ["O", 0.9319, 0.5244, 0.7204], ["N", 0.6851, 0.325, 0.957], ["O", 0.0156, 0.7927, 0.8368], ["O", 0.1624, 0.8551, 0.9587], ["Zr", 0.2086, 0.6388, 0.8146], ["Al", 0.2231, 0.1937, 0.7609], ["Zr", 0.7304, 0.854, 0.7517], ["O", 0.0041, 0.9898, 0.9581], ["O", 0.2084, 0.0066, 0.9], ["Zr", 0.7462, 0.3822, 0.7019], ["O", 0.7995, 0.3938, 0.8327], ["N", 0.4942, 0.9966, 0.9578], ["Zr", 0.2931, 0.9863, 0.6864], ["N", 0.3813, 0.3523, 0.7745], ["O", 0.6624, 0.3258, 0.6639], ["N", 0.8311, 0.848, 0.9115], ["O", 0.5096, 0.4984, 0.9591], ["O", 0.0086, 0.5341, 0.9604], ["Zr", 0.203, 0.857, 0.7534], ["O", 0.6637, 0.5353, 0.909], ["Zr", 0.3852, 0.7049, 0.755], ["O", 0.7204, 0.8793, 0.8568], ["O", 0.0087, 0.003, 0.6679], ["N", 0.8101, 0.8383, 0.7969], ["Zr", 0.3778, 0.3416, 0.6957]]}, "definitions": "The barrier for holes is the channel's valence edge less the insulator's, and that for electrons is the insulator's conduction edge less the channel's. By our own rule, the glass's valence edge passes over one filled level for every 20 anions, which in oxides usually puts it 0.2 to 0.7 eV under the highest, and with nitrogen can put it further. Its conduction edge passes over up to as many empty levels that are spread over fewer than ten atoms.", "run_times": ["r²SCAN and HSE06 on the channel's crystal (4 atoms): 11 s on 16 vCPUs (Intel Xeon).", "melt, quench and vibrations of the glass with PET-MAD, 6 runs (105 atoms): 1,179 to 2,514 s each on 4 vCPUs (AMD EPYC, Intel Xeon).", "r²SCAN relaxation of the glass in the DFT code, 6 runs (105 atoms): 302 to 735 s each on 16 vCPUs (AMD EPYC, Intel Xeon).", "levels of the glass in the DFT code, once with HSE06 and twice with dielectric-dependent PBE0, 6 runs (105 atoms): 229 to 578 s each on 16 vCPUs (AMD EPYC, Intel Xeon).", "melt and quench of the insulator on the channel with PET-MAD, 10 runs (284 atoms): 726 to 1,392 s each on 16 vCPUs (AMD EPYC, Intel Xeon).", "r²SCAN relaxation of the stack in the DFT code, 10 runs (374 atoms): 342 to 961 s each on 16 vCPUs (AMD EPYC, Intel Xeon)."]}